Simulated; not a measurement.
{"formula": "Mn2P2S7", "space_group": "C2", "property": "altermagnetism and spin splitting", "method": {"name": "r²SCAN", "program": "dft", "known_error": "Its classing of a given order agreed with a second analysis for all 137 antiferromagnets in our tests, so it is as sure as the calculated order and structure."}, "notes": ["In the calculated order, spins are opposed in all of the Mn–Mn pairs at 4.21 Å and in none at 4.25 Å. The real crystal's pattern can be another.", "The remaining notes are on the crystal's structure and ground state.", "r²SCAN can choose the wrong magnetic order, or give one to a crystal that really has none."], "caution": "The crystal's structure or ground state is in some doubt; see the notes after the results.", "structure": {"cell": {"a": 10.71, "b": 5.809, "c": 8.414, "beta": 106.9}, "sites": [["Mn", "4c", 0.1974, 0, 0.6495], ["P", "4c", 0.0842, 0.97, 0.2063], ["S", "2a", 0, 0.1929, 0], ["S", "4c", 0.0414, 0.7604, 0.7294], ["S", "4c", 0.1407, 0.2232, 0.3898], ["S", "4c", 0.2306, 0.8027, 0.1524]], "relaxed_in": "r²SCAN", "starting_structure": "a calculated one from the Open Quantum Materials Database"}, "values": {"is_altermagnet": false, "largest_spin_moment_within_a_sphere_μB": 4.17, "best_other_order_less_best_altermagnet_meV_per_magnetic_atom": -7.8}, "ground_state": {"method": "r²SCAN", "program": "dft", "energy_above_hull_meV_per_atom": 54, "magnetic_order": "antiferromagnetic"}, "notes_on_the_results": {"notes": ["It isn't an altermagnet, since a translation takes one spin's atoms to the other's, which makes the two spins' bands the same at every k-point. Of the orders that were searched, the best altermagnet lies 7.8 meV per Mn higher. That compares the best order of each sort on the structure and k-points of the search's rougher runs, and so leaves out what each gains by relaxing.", "The remaining notes are on the crystal's structure and ground state.", "Without a U, the gap in r²SCAN of a compound with moments on an open d shell can be several times too narrow."]}}